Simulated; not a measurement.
{"formula": "MgHgSe2", "space_group": "R3m", "property": "spontaneous polarisation and its reversal", "method": {"name": "r²SCAN+rVV10, by the Berry phase along a path from a relaxed non-polar structure, at 0 K", "program": "The DFT code, with our own scripts for that structure, the path, the branch and the barrier", "known_error": "The error of these figures isn't known, since our tests against measurement counted no such run."}, "notes": ["Of two far references that were found, DFT was given only the one that a learned potential, PET-OMat, chose after relaxing each itself. No value here is the potential's.", "The search can miss a real ferroelectric, as in our tests it did NaNO₂, which reverses by turning its groups.", "Spin–orbit coupling, which the path leaves out, may narrow the gap along it, and if it closes the gap the polarisation doesn't hold.", "The remaining notes are on the crystal's structure and ground state.", "Without spin–orbit coupling, a narrow gap in r²SCAN+rVV10 of a compound of Sb, Te, Hg or Tl can be too wide as well as too narrow."], "caution": "Some of these results are doubtful; see the notes after them.", "structure": {"cell": {"a": 4.284, "c": 20.745}, "sites": [["Mg", "3a", 0, 0, 0], ["Hg", "3a", 0, 0, 0.4967], ["Se", "3a", 0, 0, 0.3684], ["Se", "3a", 0, 0, 0.876]], "relaxed_in": "r²SCAN+rVV10", "starting_structure": "a calculated one from the Alexandria database"}, "values": {"spontaneous_polarisation_μC_per_cm2": null, "switching_barrier_upper_bound_meV_per_atom": null, "polar_well_depth_upper_bound_meV_per_atom": null, "ideal_switching_field_upper_bound_MV_per_cm": null}, "ground_state": {"method": "r²SCAN+rVV10", "program": "dft", "energy_above_hull_meV_per_atom": 36, "magnetic_order": "none"}, "notes_on_the_results": {"notes": ["This run failed a check, so its figures are only in these notes, as calculated, and aren't given as values. The route that was found is so long and so high that it says little of the crystal's own polarisation.", "The polarisation came out as 51.4 μC/cm², along +c. The polarisation is the change from the reference, a non-polar structure halfway to the reversed crystal, on the one branch that the Berry phase follows over 9 points of a path from there to the crystal, which are interpolated and not relaxed. It is the charge that this route carries, and one that moves other atoms, or turns whole molecules, can give another size or the opposite sign.", "Relaxed with its symmetry held, the reference has space group C2/m, and came out 39.0 meV per atom above the crystal.", "With its own axes and origin, it has a = 7.319 Å, b = 3.927 Å, c = 6.789 Å and beta = 94.68°, with Mg at 2a (0, 0, 0), Hg at 2d (0, 0.5, 0.5) and Se at 4i (0.3204, 0, 0.7924).", "From the reference to the crystal, the crystal's sites move along the polarisation by Mg +0.92, Hg +0.85, Se1 +0.21 and Se2 −0.21 Å, measured from the mean of the Se atoms. The largest shift in any direction is 1.54 Å, of Mg.", "Barrier to reversal: at most 167 meV per atom, at 43% of the way from the crystal to the reference. The points between the two are interpolated and not relaxed, so the hump may be far smaller or absent on a better path, and another route could be easier. Without the hump, the barrier would be the reference's own height.", "Ideal switching field: at most 73.7 MV/cm, from the path's steepest slope of the energy against the polarisation, with the whole crystal turning over at once. Real crystals switch at far lower fields, by moving the walls between domains, if they don't break down first.", "The path has a gap at every point that was calculated, and the reference's is 1.16 eV.", "The search found only far references, which take a large shear, or a shift of over 1.2 Å for some atom or 0.56 Å as a root mean square. A real crystal may well not switch by so long a route."]}, "run_times": {"this_property": ["The learned potential PET-OMat, screening of polarisation-switching paths (4 atoms, 2 paths): 11 s on 4 vCPUs (AMD EPYC).", "r²SCAN+rVV10 relaxation, 2 runs (4 atoms): 11 s (180 k-points, 3 steps) and 19 s (192 k-points, 10 steps) on 4 vCPUs (AMD EPYC).", "r²SCAN+rVV10 single point (4 atoms, 400 k-points): 10 s on 4 vCPUs (AMD EPYC).", "r²SCAN+rVV10 single point with band energies, 3 runs (4 atoms, 96 k-points): from 8 s (bands at 52 k-points) to 11 s (bands at 185 k-points) on 4 vCPUs (AMD EPYC), summing to 27 s.", "r²SCAN+rVV10 single point with Berry-phase polarisation, 7 runs (4 atoms, 10×10×10 k-mesh): 46 to 88 s each on 4 vCPUs (AMD EPYC), summing to 8.6 min.", "r²SCAN+rVV10 single point with Berry-phase polarisation, 2 runs (4 atoms, 10×10×10 k-mesh): 29 to 31 s each on 16 vCPUs (AMD EPYC).", "Together these used 56 vCPU-minutes."]}}